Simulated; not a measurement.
{"material": "CoSi on GaN(0001)", "family": "contacts to nitride semiconductors", "design": {"semiconductor": "GaN", "face": "(0001)", "contact": "CoSi"}, "name": "CoSi on GaN(0001)", "semiconductor": "GaN", "semiconductor_face": "(0001)", "contact": "CoSi", "contact_structure": "FeSi type", "contact_space_group": "P2_13", "spin": "none, so any magnetic order is left out", "terminating_element": null, "segregated_element": null, "method": "Periodic cells of alternating semiconductor and contact, each with two interfaces and its own orientation of the contact, which takes the strain. The learned potential PET-MAD chose each cell's endings and arrangement. Our DFT code then relaxed all but the semiconductor's middle in r²SCAN (PAW, 480 eV). A barrier joins r²SCAN's Fermi level to the bulk's HSE06 band edges through the electrostatic potential in that middle, with spin–orbit coupling in the valence edge. It is the named face's, and the interface energy is the mean of that face's and the opposite one's. The interface energy is against the bulk semiconductor and the strained contact, whose strain energy is the learned potential's, at the chemical potentials given, which are in the middle of any range that is left free, and against the pure element for any added atoms. That with no reservoir has each cell at the potentials that favour it least, of those that the two crystals allow. A relaxation has settled once its forces are under 0.12 eV/Å and the next step promises under 0.03 eV, or once they are under 0.35 eV/Å and two steps have gained under 0.03 eV.", "check_against_measurements": {"summary": "This method failed its comparison with measurements on such contacts. Against published electron barriers of 13 contacts on GaN and AlN, it was 1.16 eV off (root mean square), though studies of n-type and p-type layers differ by more than that among themselves. Within one study, the difference between two contacts was 1.00 eV off, which is worse than the 0.42 eV of predicting none. AlGaN₂, BN, most compounds and interface energies are unchecked. That comparison came before the search was made to favour stoichiometric faces, and a rerun of most of its cases was still worse than predicting none. The calculated gaps of GaN and AlN are 3.15 and 5.61 eV, against a measured 3.43 (Liu et al., MRS Proceedings) and 6.02 (Physical Review B 82, 075208, 2010). So these values are this method's, and aren't known to be a real contact's.", "properties": {}}, "notes": ["with one cell, the barrier is that of the arrangement found, and another search could give a different one", "on this polar face the barrier is rough, as the potential's slope in the semiconductor's middle is followed in a straight line to the face", "every interface is clean and at 0 K; the search lets the outer 3 to 4 Å of each crystal mix, which for a reactive metal can take up most or all of the contact, as that may be only 11 Å thick", "the search is short and can miss the lowest arrangement, and the barriers have no image lowering or band bending", "the k-mesh is shifted to leave out the zone's centre, so states at a band's very edge aren't sampled; a negative barrier means that the Fermi level lies in the band, and its size is rough", "VASP supplied the band edges' small steps from the k-mesh to the true extrema, and the spin–orbit shift", "in choosing the cells, any more or less N than a stoichiometric face has was priced at whichever end of the semiconductor's range of chemical potentials favours it least", "the search could add or remove outer atoms, so the element that meets the contact needn't be the one that usually ends this face"], "electron_barrier_eV": 0.69, "hole_barrier_eV": 2.47, "hse06_band_gap_eV": 3.15, "interface_energy_J_per_m2": 1.91, "interface_energy_with_no_reservoir_J_per_m2": 2.51, "values_are": "means over the cells", "cells_without_a_result": 0, "barrier_standard_error_eV": 0.27, "barrier_standard_error_is": "from the 0.27 eV by which such a contact's cells usually scatter", "chemical_potentials_against_the_elements_eV": {"Ga": -0.65, "N": -0.65, "Co": -0.49, "Si": -0.49}, "cells": [{"contact_face": "(111)", "contact_strains_percent": [2.9, 2.9], "area_angstrom2": 35.2, "formula": "Co20Ga35N36Si24", "electron_barrier_eV": 0.69, "hole_barrier_eV": 2.47, "interface_energy_J_per_m2": 1.91, "rough_electron_barrier_at_the_opposite_face_eV": 0.02, "k_mesh": [6, 6, 1], "largest_force_eV_per_angstrom": 0.077, "relaxation_settled": true, "thickest_mixed_layer_angstrom": 0.4, "contact_atoms": 44, "contact_atoms_over_3.6_angstrom_from_the_semiconductors": 29, "structure_from_the_learned_potential": {"lattice_angstrom": [[6.377, 0.0, 0.0], [-3.188, 5.523, 0.0], [-3.293, 0.78, 37.562]], "species": ["Si", "Si", "Si", "Co", "Co", "Co", "Co", "Si", "Si", "Si", "Si", "N", "N", "N", "N", "Ga", "Ga", "Ga", "Ga", "N", "N", "N", "N", "Ga", "Ga", "Ga", "Ga", "N", "N", "N", "N", "Ga", "Ga", "Ga", "Ga", "N", "N", "N", "N", "Ga", "Ga", "Ga", "Ga", "N", "N", "N", "N", "Ga", "Ga", "Ga", "Ga", "N", "N", "N", "N", "Ga", "Ga", "Ga", "Ga", "N", "N", "N", "N", "Ga", "Ga", "Ga", "Ga", "Ga", "N", "N", "N", "Ga", "Ga", "Ga", "N", "N", "Ga", "N", "N", "Si", "Ga", "N", "Ga", "Si", "Si", "Si", "Co", "Co", "Co", "Si", "Co", "Si", "Si", "Si", "Co", "Co", "Co", "Si", "Co", "Si", "Si", "Si", "Co", "Co", "Co", "Si", "Co", "Si", "Si", "Si", "Co", "Co", "Co", "Si", "Co"], "cartesian_positions_angstrom": [[2.554, 3.412, -14.879], [2.157, 0.504, -14.88], [4.871, 1.613, -14.88], [1.096, 4.94, -13.945], [0.546, 2.105, -13.94], [-1.629, 4.0, -13.945], [3.192, 1.843, -13.42], [6.38, -0.002, -12.772], [-1.296, 2.438, -12.45], [1.729, 3.18, -12.448], [-0.425, 5.432, -12.449], [0.006, 0.001, -10.832], [-1.497, 2.684, -10.694], [-0.106, 5.483, -10.694], [1.62, 2.879, -10.692], [3.193, 1.842, -10.102], [0.097, 1.808, -10.022], [-1.662, 4.538, -10.024], [1.582, 4.7, -10.023], [3.192, 1.842, -8.159], [0.032, 1.831, -8.108], [-1.614, 4.584, -8.109], [1.592, 4.633, -8.108], [4.789, 2.741, -7.454], [1.615, 2.776, -7.454], [3.171, 0.01, -7.454], [0.003, 0.002, -7.42], [0.002, 0.0, -5.503], [4.786, 2.755, -5.524], [-0.005, 5.525, -5.524], [1.601, 2.767, -5.524], [1.591, 4.605, -4.855], [3.19, 1.842, -4.855], [-1.592, 4.598, -4.855], [0.006, 1.845, -4.855], [1.594, 4.602, -2.917], [3.188, 1.841, -2.917], [-1.594, 4.602, -2.917], [0.0, 1.841, -2.917], [0.0, 0.0, -2.277], [4.783, 2.761, -2.277], [0.0, 5.522, -2.277], [1.594, 2.761, -2.277], [0.0, 0.0, -0.32], [4.783, 2.761, -0.32], [0.0, 5.522, -0.32], [1.594, 2.761, -0.32], [1.594, 4.602, 0.32], [3.188, 1.841, 0.32], [-1.594, 4.602, 0.32], [0.0, 1.841, 0.32], [1.594, 4.602, 2.277], [3.188, 1.841, 2.277], [-1.594, 4.602, 2.277], [0.0, 1.841, 2.277], [0.0, 0.0, 2.917], [4.783, 2.761, 2.917], [0.0, 5.522, 2.917], [1.594, 2.761, 2.917], [-0.002, -0.002, 4.874], [4.783, 2.758, 4.877], [-0.0, 5.526, 4.883], [1.591, 2.759, 4.881], [1.596, 4.601, 5.5], [3.188, 1.848, 5.511], [-1.597, 4.6, 5.49], [-0.001, 1.836, 5.504], [1.567, 2.766, 8.108], [-1.598, 4.596, 7.447], [1.596, 4.603, 7.468], [-0.005, 1.823, 7.473], [-0.004, 5.524, 8.035], [-1.575, 2.766, 8.095], [-3.186, 5.511, 8.098], [3.187, 1.859, 7.49], [-0.094, 5.488, 9.993], [3.185, 1.877, 10.656], [-3.086, 5.426, 10.086], [-1.545, 2.869, 10.098], [-1.558, 4.616, 10.569], [1.54, 4.576, 10.807], [1.538, 2.772, 10.052], [0.055, 1.786, 10.959], [2.501, 2.327, 12.937], [-1.242, 4.904, 12.877], [4.813, 0.57, 12.913], [0.568, 1.177, 13.54], [0.92, 4.005, 13.518], [4.65, 2.776, 13.694], [3.103, 4.48, 14.263], [3.089, 0.762, 14.599], [-0.678, 4.113, 15.295], [1.494, 2.399, 15.295], [5.277, 1.351, 15.344], [0.82, 0.27, 16.044], [1.491, 4.606, 16.041], [3.753, 3.006, 16.087], [3.086, 0.787, 16.861], [-0.097, 2.627, 17.111], [2.088, 3.194, 17.787], [-1.684, 4.233, 17.787], [5.681, 0.447, 17.79], [4.009, 2.106, 18.54], [0.591, 4.849, 18.527], [1.483, 0.911, 18.531], [-0.101, 2.624, 19.365], [3.09, 4.464, 19.593], [-1.096, 5.024, 20.263], [4.697, 0.559, 20.264], [2.478, 2.29, 20.265], [0.846, 3.959, 21.02], [0.585, 1.136, 21.02], [4.648, 2.775, 21.024], [3.089, 4.465, 21.884], [3.09, 0.783, 22.042]]}, "structure_relaxed_in_r2scan": {"lattice_angstrom": [[6.377, 0.0, 0.0], [-3.188, 5.523, 0.0], [-3.333, 0.795, 37.574]], "species": ["Si", "Si", "Si", "Co", "Co", "Co", "Co", "Si", "Si", "Si", "Si", "N", "N", "N", "N", "Ga", "Ga", "Ga", "Ga", "N", "N", "N", "N", "Ga", "Ga", "Ga", "Ga", "N", "N", "N", "N", "Ga", "Ga", "Ga", "Ga", "N", "N", "N", "N", "Ga", "Ga", "Ga", "Ga", "N", "N", "N", "N", "Ga", "Ga", "Ga", "Ga", "N", "N", "N", "N", "Ga", "Ga", "Ga", "Ga", "N", "N", "N", "N", "Ga", "Ga", "Ga", "Ga", "Ga", "N", "N", "N", "Ga", "Ga", "Ga", "N", "N", "Ga", "N", "N", "Si", "Ga", "N", "Ga", "Si", "Si", "Si", "Co", "Co", "Co", "Si", "Co", "Si", "Si", "Si", "Co", "Co", "Co", "Si", "Co", "Si", "Si", "Si", "Co", "Co", "Co", "Si", "Co", "Si", "Si", "Si", "Co", "Co", "Co", "Si", "Co"], "cartesian_positions_angstrom": [[2.563, 3.34, -14.919], [2.176, 0.56, -14.91], [4.793, 1.622, -14.913], [1.097, 4.893, -13.961], [0.499, 2.122, -13.965], [-1.624, 4.032, -13.962], [3.182, 1.843, -13.374], [6.372, 0.007, -13.036], [-1.362, 2.477, -12.436], [1.712, 3.108, -12.433], [-0.367, 5.461, -12.433], [-0.003, 0.002, -10.771], [-1.501, 2.712, -10.655], [-0.095, 5.466, -10.653], [1.587, 2.869, -10.654], [3.186, 1.842, -10.148], [0.074, 1.792, -10.023], [-1.68, 4.561, -10.024], [1.596, 4.695, -10.024], [3.188, 1.84, -8.155], [0.024, 1.833, -8.083], [-1.614, 4.586, -8.083], [1.588, 4.626, -8.084], [4.783, 2.741, -7.468], [1.611, 2.772, -7.469], [3.17, 0.009, -7.469], [-0.001, -0.0, -7.432], [-0.003, 0.002, -5.493], [4.78, 2.756, -5.515], [-0.009, 5.527, -5.515], [1.598, 2.766, -5.516], [1.587, 4.606, -4.868], [3.186, 1.842, -4.866], [-1.597, 4.598, -4.868], [0.002, 1.845, -4.868], [1.594, 4.602, -2.917], [3.188, 1.841, -2.917], [-1.594, 4.602, -2.917], [0.0, 1.841, -2.917], [0.0, 0.0, -2.277], [4.783, 2.761, -2.277], [0.0, 5.522, -2.277], [1.594, 2.761, -2.277], [0.0, 0.0, -0.32], [4.783, 2.761, -0.32], [0.0, 5.522, -0.32], [1.594, 2.761, -0.32], [1.594, 4.602, 0.32], [3.188, 1.841, 0.32], [-1.594, 4.602, 0.32], [0.0, 1.841, 0.32], [1.594, 4.602, 2.277], [3.188, 1.841, 2.277], [-1.594, 4.602, 2.277], [0.0, 1.841, 2.277], [0.0, 0.0, 2.917], [4.783, 2.761, 2.917], [0.0, 5.522, 2.917], [1.594, 2.761, 2.917], [0.0, 0.0, 4.862], [4.787, 2.759, 4.865], [0.004, 5.528, 4.871], [1.595, 2.761, 4.871], [1.599, 4.602, 5.508], [3.192, 1.85, 5.517], [-1.594, 4.601, 5.495], [0.002, 1.836, 5.513], [1.583, 2.764, 8.123], [-1.588, 4.598, 7.434], [1.605, 4.602, 7.457], [0.006, 1.824, 7.465], [0.006, 5.526, 8.054], [-1.562, 2.768, 8.11], [-3.178, 5.509, 8.115], [3.202, 1.858, 7.475], [-0.089, 5.493, 9.997], [3.21, 1.887, 10.704], [-3.087, 5.419, 10.078], [-1.531, 2.878, 10.084], [-1.557, 4.617, 10.588], [1.536, 4.557, 10.84], [1.564, 2.764, 10.049], [0.093, 1.783, 11.012], [2.421, 2.333, 12.985], [-1.319, 4.903, 12.885], [4.767, 0.516, 12.976], [0.5, 1.16, 13.482], [0.866, 4.002, 13.476], [4.564, 2.754, 13.587], [3.06, 4.467, 14.264], [3.028, 0.749, 14.594], [-0.735, 4.099, 15.262], [1.409, 2.386, 15.29], [5.221, 1.368, 15.326], [0.783, 0.254, 16.0], [1.441, 4.611, 16.005], [3.686, 3.004, 16.029], [3.032, 0.781, 16.846], [-0.168, 2.635, 17.056], [2.031, 3.205, 17.764], [-1.749, 4.238, 17.759], [5.629, 0.443, 17.761], [3.967, 2.098, 18.502], [0.522, 4.848, 18.498], [1.42, 0.945, 18.495], [-0.156, 2.636, 19.324], [3.039, 4.472, 19.567], [-1.151, 5.045, 20.236], [4.636, 0.563, 20.238], [2.427, 2.292, 20.237], [0.798, 3.969, 20.981], [0.522, 1.146, 20.983], [4.584, 2.785, 20.976], [3.032, 4.477, 21.861], [3.031, 0.794, 22.031]]}}], "notes_on_the_results": {"notes": ["the search could add or remove atoms at the chemical potentials given, as if from a reservoir, and the interface energy includes what that gained; had the two crystals been their only source, with pure elements left over, the same cells would give 2.51 J/m², or less if those elements reacted in turn"]}, "run_times": ["structure search with the learned potential PET-MAD (115 atoms): 864 s on 16 vCPUs (AMD EPYC).", "r²SCAN relaxation in our DFT code (115 atoms): 114 s on 16 vCPUs (AMD EPYC).", "r²SCAN single point in our DFT code (115 atoms): 1,113 s on 16 vCPUs (AMD EPYC)."]}